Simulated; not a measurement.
{"formula": "LaInGaSn", "space_group": "Pmmm", "property": "optical response and colour of a metal", "method": {"name": "r²SCAN", "program": "dft", "known_error": "In our tests on 21 metals, its reflectance near 633 nm missed the measured one by 4 percentage points in the median, but by 19 to 28 in copper, TiN and AuAl₂, and in an earlier test by 38 in VN."}, "notes": ["The spectrum is that of independent particles, without local fields or spin–orbit coupling. The free electrons' damping isn't calculated, but taken as 0.1 eV. The transitions between bands are smeared by 0.1 eV, and their lifetimes, which would smooth peaks and dips, are left out.", "A reflectance is a flat surface's at normal incidence, and the colour is that of its mirror reflection in daylight. They and ε are means over polarisations. The film is free-standing and has that mean ε, and the sunlight is AM1.5G. The sphere is far smaller than the wavelength, and a value for a range is a mean over photon energy.", "r²SCAN misplaces the f levels of La, so the transitions from or to them are unreliable.", "The lowest plasmon is taken as the first energy at which ε₁ rises through zero with an ε₂ under 2, or under 5 if that zero is sharp. The strongest peak of energy loss can lie far higher. Over 8 eV ε₁ often grazes zero, so the plasmon can be many eV wide, and another zero could have counted. Its energy hasn't been tested against measurement."], "values": {"unscreened_plasma_energy_of_free_electrons_eV": 6.03, "least_unscreened_plasma_energy_over_polarisations_eV": 5.69, "polarisation_of_plasmon_and_onset": "along b", "lowest_plasmon_eV": 12.85, "interband_onset_eV": null, "reflectance_percent": {"450 nm": 65, "550 nm": 72, "633 nm": 74, "650 nm": 73}, "permittivity_at_633_nm": {"ε1": -20, "ε2": 24}, "interband_ε2": {"0.5 eV": 83, "0.75 eV": 50, "1 eV": 40, "1.25 eV": 40, "1.5 eV": 36, "2 eV": 22, "3 eV": 9.9, "5 eV": 7.1}, "plasmonic_quality_−ε1/ε2_at_633_nm": 0.81, "colour_CIELAB": {"L*": 88, "a*": 0, "b*": 5, "C*": 5}, "sunlight_absorbed_by_an_opaque_piece_percent": 28, "daylight_through_a_10_nm_film_percent": 20, "width_of_hyperbolic_range_eV": 0.0, "absorption_of_a_small_sphere_in_water_um2_per_um3": {"400 to 700 nm": 14, "700 to 1350 nm": 3.3}, "mean_interband_ε2_from_800_to_2500_nm": 47}, "structure": {"cell": {"a": 4.523, "b": 4.647, "c": 4.872}, "sites": [["La", "1a", 0, 0, 0], ["In", "1g", 0, 0.5, 0.5], ["Ga", "1f", 0.5, 0.5, 0], ["Sn", "1d", 0.5, 0, 0.5]], "relaxed_in": "r²SCAN", "starting_structure": "a calculated one from the Alexandria database"}, "ground_state": {"method": "r²SCAN", "program": "dft", "energy_above_hull_meV_per_atom": 70, "magnetic_order": "none"}, "notes_on_the_results": {"notes": ["The free electrons' plasma energy is 6.03 eV (5.7 along a, 6.5 along b and 5.9 along c). The plasmon is given for light polarised along b, where the crystal conducts best. With the transitions between bands, the lowest plasmon lies at 12.85 eV, where that polarisation's ε₁ rises through zero and ε₂, with the free electrons' part, is 0.28.", "For light polarised along b, the ε₂ of the transitions between bands is already over 1 at 0.3 eV, the lowest energy that is looked at, so no onset is given. A clear window, in which it stays under 1 just above the plasmon, is looked for only where the plasmon lies under 5 eV.", "At 633 nm, depending on the polarisation, it reflects 72% along a, 75% along b and 75% along c, a contrast of 3 points.", "The absorption of a small sphere of it in water has no strong, clear peak between 0.5 and 5 eV, but rises to 75 μm² per μm³ by 5 eV. The sphere's plasmon needs ε₁ near −3.5 and a small ε₂."]}, "run_times": {"this_property": ["r²SCAN single point with independent-particle optics (4 atoms, 588 k-points, 294-point k-mesh for the optics, 67 bands, k·p interpolation between the k-points): 48 s on 4 vCPUs (AMD EPYC)."]}}